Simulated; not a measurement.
{"formula": "LiVO2(TeO3)", "space_group": "P2_12_12_1", "property": "refractive index and optical absorption", "method": {"name": "r²SCAN by independent particles, moved to HSE06's gap, without excitons, local fields, phonons or spin–orbit coupling", "program": "dft", "known_error": "In our tests on 54 crystals with direct gaps over 1.2 eV, it missed the refractive index measured below the gap by 3% on average, while Abbe numbers were about a quarter too high, and absorption near the edge was often only half the measured."}, "notes": ["If p, d or f levels of Te form a band edge, spin–orbit coupling mixes them, which can brighten a weak or forbidden transition, though not one that parity forbids.", "The onsets share the error of HSE06's gap. In our tests on 35 oxides of early transition metals to which it gave over 4 eV, HSE06's gap was always wider than the measured one, mostly an edge of absorption, by 1.0 eV on average.", "The remaining notes are on the crystal's structure and ground state.", "In a chromate or an alkali metal's vanadate, the gap in r²SCAN can be too wide, as four were by 15 to 23% in our tests."], "caution": "The crystal's structure or ground state is in some doubt; see the notes after the results.", "values": {"refractive_index_at_long_wavelengths": 2.13, "electronic_permittivity": 4.53, "refractive_index_at_589_nm": 2.21, "refractive_index_at_589_nm_by_polarisation": {"along a": 2.17, "along b": 2.15, "along c": 2.3}, "birefringence_at_long_wavelengths": 0.13, "birefringence_at_589_nm": 0.149, "abbe_number": 19, "onset_of_direct_absorption_at_1_per_μm_eV": 4.09, "onset_above_band_gap_eV": 0.07, "onset_of_direct_absorption_at_10_per_μm_eV": 4.2, "direct_absorption_at_589_nm_per_μm": 0, "efficiency_of_an_ideal_solar_cell_0.5_μm_thick_by_direct_absorption_percent": 0.0}, "structure": {"cell": {"a": 5.131, "b": 8.329, "c": 9.579}, "sites": [["Li", "4a", 0.0372, 0.1197, 0.0263], ["V", "4a", 0.0421, 0.4769, 0.1481], ["Te", "4a", 0.0374, 0.1844, 0.6468], ["O", "4a", 0.1591, 0.5079, 0.3094], ["O", "4a", 0.1644, 0.0233, 0.5315], ["O", "4a", 0.1834, 0.6762, 0.0812], ["O", "4a", 0.2157, 0.1004, 0.8079], ["O", "4a", 0.2128, 0.3246, 0.0895]], "relaxed_in": "r²SCAN", "starting_structure": "a calculated one from the Materials Project"}, "ground_state": {"method": "r²SCAN", "program": "dft", "energy_above_hull_meV_per_atom": 0, "magnetic_order": "none"}, "notes_on_the_results": {"notes": ["Every transition is moved up by 1.01 eV, which makes the least direct gap 4.07 eV, as in HSE06. The band gap in HSE06 is 4.02 eV, and without phonons nothing is absorbed between the two.", "The transition across r²SCAN's least direct gap, at Γ, is weak: its Kane energy 2|p|²/m is 0.11 eV, as a mean over polarisations (0.00 along a, 0.00 along b and 0.33 along c). That is summed over the 2 transitions within about 0.03 eV of the lowest. The first transition at that point whose mean Kane energy is 1 eV or more lies 0.89 eV higher.", "The polarisations' onsets lie close together: their spread, from where one reaches 1 per μm to where all do, is 0.07 eV.", "Up to 11 eV, the mean ε₂, smoothed, has peaks of 2.5 at 4.3 eV, 5.3 at 4.9 eV, 5.3 at 6.8 eV and 6.2 at 8.0 eV.", "The remaining notes are on the crystal's structure and ground state.", "Learned potentials relaxed some other structures of this formula and put them higher, and DFT didn't calculate them, so one may still be lower."]}, "run_times": {"this_property": ["HSE06 single point (32 atoms, 45 k-points): 3.5 min on 16 vCPUs (AMD EPYC).", "r²SCAN single point with independent-particle optics, 2 runs (32 atoms, 54 k-points): 1.8 min (1 k-point for the optics, 69 empty bands) and 29 min (111 empty bands) on 4 vCPUs (AMD EPYC).", "Together these used 3.0 vCPU-hours."]}}